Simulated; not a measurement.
{"formula": "SrV2TeO8", "space_group": "C2/m", "property": "lattice thermal conductivity", "of": {"temperature_K": 300}, "method": {"name": "harmonic phonons by finite displacements in r²SCAN", "program": "Our DFT code for the forces and phonopy 4.13 for the interpolation, with our own scripts for the force constants and sums", "known_error": "In our tests of r²SCAN, 11 of 136 crystals with a measured structure had an imaginary mode, and in 7 crystals whose lowest mode was at 20i to 73i cm⁻¹, VASP's lay within 9 cm⁻¹ of it."}, "notes": ["The values leave out spin–orbit coupling.", "The remaining notes are on the crystal's structure and ground state.", "The gap in r²SCAN is typically 20 to 30% too narrow, by our tests."], "caution": "Some of these results are doubtful; see the notes after them.", "structure": {"cell": {"a": 8.666, "b": 5.786, "c": 7.491, "beta": 91.66}, "sites": [["Sr", "2a", 0, 0, 0], ["V", "4i", 0.3701, 0, 0.7271], ["Te", "2c", 0, 0, 0.5], ["O", "4i", 0.2409, 0, 0.5507], ["O", "4i", 0.284, 0, 0.9199], ["O", "8j", 0.0189, 0.2463, 0.2851]], "relaxed_in": "r²SCAN", "starting_structure": "a calculated one from the Alexandria database"}, "values": {"conductivity_W_per_m_K": null}, "ground_state": {"method": "r²SCAN", "program": "our DFT code", "energy_above_hull_meV_per_atom": 60, "magnetic_order": "none"}, "notes_on_the_results": {"notes": ["No conductivity was calculated, since the Boltzmann equation needs every phonon to be real.", "There are imaginary modes at 6 of the 6 wavevectors that were calculated. The lowest calculated mode is 201i cm⁻¹ at Γ. It has 94% of its kinetic energy on O. O moves furthest. So the crystal would distort at 0 K, unless zero-point motion prevents it. Heat can make such a structure stable, which harmonic phonons can't show.", "The remaining notes are on the crystal's structure and ground state.", "The crystal lies 60 meV per atom above another structure of this formula, in space group P-1."]}, "run_times": {"this_property": ["Our DFT code, r²SCAN single point (12 atoms, 144 k-points): 16 s on 4 vCPUs (AMD EPYC).", "Our DFT code, r²SCAN single point, 100 runs: from 10 s (12 atoms, 144 k-points) to 25 s (24 atoms, 72 k-points) on 16 vCPUs, summing to 29 min.", "Our DFT code, r²SCAN DFPT permittivity and Born charges with their ground state (12 atoms, 75 k-points, further k-points of its own for the field's response): 14 s on 16 vCPUs (AMD EPYC).", "phonopy, phonon spectrum and thermal properties from given force constants (12 atoms): 5 s on 4 vCPUs (AMD EPYC).", "phonopy, phonon density of states from given force constants (12 atoms): 3 s on 4 vCPUs (AMD EPYC).", "Together these used 7.9 vCPU-hours."]}}